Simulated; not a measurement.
{"formula": "LiNb13O33", "space_group": "C2/m", "property": "relaxed structure and formation energy", "method": {"name": "r²SCAN", "program": "dft", "known_error": "On oxides and halides in our tests, it missed measured formation enthalpies by 0.07 eV per atom and volumes by 1% on average. Its competing phases and elements may have used any of our builds. Put on one zero, their energies agreed within 0.13 meV per atom in nine of ten, but about one magnetic run in fifty ended in another state."}, "notes": ["The hull is built from a list of measured and predicted phases of these elements, in the same method. Most of those were relaxed by a learned potential and then loosely by DFT, which in a few left the potential's cell as it was.", "In our tests the cohesive energies of 22 transition metals missed by 0.4 eV per atom on average, and a compound carries its elements' errors in proportion.", "A label such as Nb1 counts that element's sites, in the structure's order.", "The formation energy is relative to bcc Li, bcc Nb and O₂ molecules.", "Our list of phases has no other structure of this formula, so none was compared.", "The relaxed crystal is itself among the listed phases, one from the Materials Project.", "The gap in r²SCAN is typically 20 to 30% too narrow, by our tests."], "caution": "Some of these results are doubtful; see the notes after them.", "values": {"formation_energy_eV_per_atom": -2.861, "energy_above_hull_meV_per_atom": 22, "cohesive_energy_eV_per_atom": 6.67, "band_gap_eV": 2.25, "gap_is_direct": false, "least_direct_gap_eV": 2.67, "density_g_per_cm3": 4.37, "volume_Å3_per_atom": 14.08, "magnetic_order": "none", "dimensions_of_bonding": 3, "is_polar": false, "nearest_neighbours_Å": {"Nb–O": 1.76, "Li–O": 2.5}, "neighbours": {"Li": "4 O at 2.50 Å [LiO₄ square, angles 81 to 99°]", "Nb1 and Nb7": "6 O at 1.84 to 2.20 Å [NbO₆ octahedron, uneven bonds, angles 78 to 98°]", "Nb2": "6 O (4 at 1.77 to 2.01 and 2 at 2.31 to 2.32 Å) [NbO₆ octahedron, uneven bonds, angles 73 to 102°]", "Nb3 and Nb4": "6 O at 1.82 to 2.26 Å [NbO₆ octahedron, uneven bonds, angles 74 to 106°]", "Nb5 and Nb6": "6 O (5 at 1.76 to 2.07 and 1 at 2.38 to 2.39 Å) [NbO₆ octahedron, uneven bonds, angles 74 to 106°]", "O1, O2, O11, O12, O14 and O16": "2 Nb at 1.82 to 2.02 Å (163 to 180° apart)", "O3, O4 and O7": "3 Nb (2 at 1.98 to 1.99 and 1 at 2.26 to 2.32 Å, the nearest two 147 to 148° apart)", "O5": "3 Nb (2 at 1.98 and 1 at 2.25 Å, the nearest two 148° apart)", "O6, O8, O9, O13 and O17": "2 Nb (1 at 1.76 to 1.82 and 1 at 2.05 to 2.20 Å) (168 to 175° apart)", "O10": "4 Nb (2 at 2.01, 1 at 2.38 and 1 at 2.39 Å, the nearest two 143° apart)", "O15": "2 Nb at 1.97 and 2.07 Å (116° apart) and 2 Li at 2.50 Å"}, "shortest_distances_of_other_pairs_Å": {"Nb–Nb": 3.38, "Li–Nb": 3.64, "Li–Li": 3.81}, "lowest_mixture_of_other_formulas": [{"formula": "Nb2O5", "space_group": "C2/c", "share_of_atoms": 0.745, "formation_energy_eV_per_atom": -2.889, "structure_is_from": "the Materials Project"}, {"formula": "LiNb3O8", "space_group": "P2_1/c", "share_of_atoms": 0.255, "formation_energy_eV_per_atom": -2.864, "structure_is_from": "the Materials Project"}], "energy_above_that_mixture_meV_per_atom": 22}, "structure": {"cell": {"a": 22.475, "b": 3.811, "c": 15.458, "beta": 91.85}, "sites": [["Li", "2a", 0, 0, 0], ["Nb", "2d", 0, 0.5, 0.5], ["Nb", "4i", 0.2081, 0, 0.1255], ["Nb", "4i", 0.2754, 0, 0.363], ["Nb", "4i", 0.3448, 0, 0.5957], ["Nb", "4i", 0.3644, 0, 0.0314], ["Nb", "4i", 0.4137, 0, 0.8248], ["Nb", "4i", 0.4295, 0, 0.2714], ["O", "2c", 0, 0, 0.5], ["O", "4i", 0.0709, 0, 0.7467], ["O", "4i", 0.1093, 0, 0.1622], ["O", "4i", 0.152, 0, 0.9969], ["O", "4i", 0.1795, 0, 0.3998], ["O", "4i", 0.2326, 0, 0.2355], ["O", "4i", 0.2493, 0, 0.6375], ["O", "4i", 0.2779, 0, 0.0692], ["O", "4i", 0.3048, 0, 0.4738], ["O", "4i", 0.3188, 0, 0.8892], ["O", "4i", 0.3465, 0, 0.3055], ["O", "4i", 0.3717, 0, 0.7136], ["O", "4i", 0.4006, 0, 0.1341], ["O", "4i", 0.4179, 0, 0.5486], ["O", "4i", 0.4335, 0, 0.9564], ["O", "4i", 0.4652, 0, 0.3801], ["O", "4i", 0.4885, 0, 0.7907]], "relaxed_in": "r²SCAN", "before_relaxation": {"source": "a calculated one from the Materials Project", "space_group": "C2/m", "cell": {"a": 22.865, "b": 3.862, "c": 15.7, "beta": 91.78}, "sites": [["Li", "2a", 0, 0, 0], ["Nb", "2d", 0, 0.5, 0.5], ["Nb", "4i", 0.2085, 0, 0.126], ["Nb", "4i", 0.2758, 0, 0.3632], ["Nb", "4i", 0.3451, 0, 0.5961], ["Nb", "4i", 0.3639, 0, 0.0304], ["Nb", "4i", 0.4134, 0, 0.8253], ["Nb", "4i", 0.4294, 0, 0.2699], ["O", "2c", 0, 0, 0.5], ["O", "4i", 0.0699, 0, 0.7497], ["O", "4i", 0.1094, 0, 0.1627], ["O", "4i", 0.1526, 0, 0.9972], ["O", "4i", 0.1797, 0, 0.4008], ["O", "4i", 0.2332, 0, 0.2361], ["O", "4i", 0.2498, 0, 0.6369], ["O", "4i", 0.2782, 0, 0.0702], ["O", "4i", 0.3062, 0, 0.473], ["O", "4i", 0.3187, 0, 0.8887], ["O", "4i", 0.347, 0, 0.3053], ["O", "4i", 0.3729, 0, 0.7127], ["O", "4i", 0.3998, 0, 0.1335], ["O", "4i", 0.4183, 0, 0.5485], ["O", "4i", 0.4335, 0, 0.9565], ["O", "4i", 0.4642, 0, 0.3793], ["O", "4i", 0.4881, 0, 0.7907]]}}, "notes_on_the_results": {"notes": ["A learned potential took the relaxation's first steps, and DFT finished it. Its relaxation looked for no distortion of lower symmetry, except any that an order of spins or orbitals brings. A separate calculation of its harmonic phonons, in the same method, gave an imaginary mode. That may mean that the crystal would distort at 0 K. These values are for the structure as given.", "Through its 4 O, Li shares edges with 2 Li, and corners with 8 Nb. Through its 6 O, each Nb shares edges with 0 to 4 Nb, and corners with 0 to 2 Li and 4 to 6 Nb (Nb–O–Nb 143 to 180°).", "No moments survive from a start with parallel spins.", "The band gap is indirect, from the zone-boundary point k = (0.5, 0.5, 0) to the zone-boundary point k = (1, 0, 0). The least direct gap lies at a point near k = (1, 0.45, −0.49). Here k is in the reciprocal axes of the conventional cell."]}, "run_times": {"relaxation_and_ground_state": ["The learned potential PET-MAD, first guess at the structure, which DFT may not use (47 atoms): 15 s on 4 vCPUs (AMD EPYC).", "r²SCAN single point (47 atoms, 20 k-points, spin-polarised): 2.0 min on 4 vCPUs (AMD EPYC 7R13).", "r²SCAN relaxation (47 atoms, 20 k-points, 8 steps): 2.1 min on 4 vCPUs (Intel Xeon Platinum 8124M).", "r²SCAN relaxation (47 atoms, 80 k-points, 2 steps): 3 s on one H100 GPU.", "r²SCAN single point with band energies (47 atoms, 20 k-points, bands at 75 k-points): 4 s on one H100 GPU.", "r²SCAN single point with band energies (47 atoms, 20 k-points, bands at 53 k-points): 29 s on 16 vCPUs (AMD EPYC).", "r²SCAN single point with band energies (47 atoms, 20 k-points, bands at 15 k-points): 73 s on 4 vCPUs (Intel Xeon Platinum 8259CL).", "Together these used 30 vCPU-minutes and 7 s of an H100."]}}